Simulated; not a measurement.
{"formula": "Cs2Ce2US6", "space_group": "C2/m", "property": "refractive index and optical absorption", "method": {"name": "r²SCAN+rVV10 by independent particles, moved to HSE06's gap, without excitons, local fields, phonons or spin–orbit coupling", "program": "dft", "known_error": "We have no test on magnets, and in our tests on 54 other crystals with direct gaps over 1.2 eV, it missed the refractive index measured below the gap by 3% on average."}, "notes": ["Spin–orbit coupling, which is left out, splits a partly filled f shell, and may change the gap and this spectrum markedly.", "The onsets share the error of HSE06's gap. We have no test on such magnets, and in our tests on four magnetic dioxides of actinides HSE06 missed the measured gap by 0.3 eV on average.", "Coordinates of k are in the reciprocal axes of the conventional cell.", "The remaining notes are on the crystal's structure and ground state.", "r²SCAN leaves the 4f electron of trivalent Ce at the Fermi level, which can make an insulator a metal. A partly filled 4f shell has several states in r²SCAN, and a calculation can end in one that is up to 0.1 eV per atom above the lowest.", "A partly filled 5f shell has several states in r²SCAN, and a calculation can end in one that is up to 0.1 eV per atom above the lowest, with another gap and another ranking of the magnetic orders.", "The ground state's moments on uranium are the spins alone, without the orbital moments that spin–orbit coupling brings. The real moments on uranium, and their order, may be quite different, or they may vanish.", "r²SCAN puts the filled 5f levels of uranium too high and the empty ones too low, so the real gap may be much wider than r²SCAN's.", "r²SCAN+rVV10 can choose the wrong magnetic order, or give one to a crystal that really has none."], "caution": "Some of these results are doubtful; see the notes after them.", "structure": {"cell": {"a": 7.242, "b": 12.507, "c": 8.483, "beta": 106.92}, "sites": [["Cs", "4g", 0, 0.17, 0], ["Ce", "4h", 0, 0.3337, 0.5], ["U", "2c", 0, 0, 0.5], ["S", "4i", 0.255, 0, 0.3201], ["S", "8j", 0.2203, 0.161, 0.6801]], "relaxed_in": "r²SCAN+rVV10", "starting_structure": "a calculated one from the Alexandria database"}, "values": {"refractive_index_at_long_wavelengths": 2.0, "electronic_permittivity": 4.0, "refractive_index_at_589_nm": 2.08, "refractive_index_at_589_nm_by_polarisation": {"perpendicular to the ab plane": 1.94, "at 25° from a": 2.12, "at 25° from b": 2.17}, "birefringence_at_long_wavelengths": 0.16, "birefringence_at_589_nm": 0.227, "abbe_number": null, "onset_of_direct_absorption_at_1_per_μm_eV": 2.67, "onset_above_band_gap_eV": 0.0, "onset_of_direct_absorption_at_10_per_μm_eV": 2.68, "direct_absorption_at_589_nm_per_μm": 0, "efficiency_of_an_ideal_solar_cell_0.5_μm_thick_by_direct_absorption_percent": 6.7}, "ground_state": {"method": "r²SCAN+rVV10", "program": "dft", "energy_above_hull_meV_per_atom": 24, "magnetic_order": "ferromagnetic", "kind_of_order_is_decided_in_this_method": false}, "notes_on_the_results": {"notes": ["Every transition is moved up by 2.39 eV, which makes the least direct gap 2.67 eV, as in HSE06. That is also its band gap.", "The transition across r²SCAN+rVV10's least direct gap, at the zone-boundary point k = (0, 0, 0.5), is forbidden or nearly so: its Kane energy 2|p|²/m is under 0.01 eV. No transition at that point up to 3.0 eV higher has a mean Kane energy of 1 eV. But absorption is strong just above that gap, so the transition across the least direct gap doesn't describe the edge.", "Some polarisation reaches 1 per μm at 2.67 eV, but from 3.09 to 3.28 eV none does, and only at 3.95 eV do they all. The first polarisation lies at 30° from b and the last at 18° from c, 68° apart. In between, the strongest absorption falls back to 0.04 per μm, at 3.24 eV.", "Up to 10 eV, the mean ε₂, smoothed by 0.1 eV, has peaks of 0.42 at 3.4 eV, 0.81 at 4.1 eV, 5.3 at 6.5 eV and 6.5 at 9.7 eV.", "The mean index rises by 0.1304 from 656 to 486 nm, for an Abbe number of 8.3, which doesn't count, since the crystal absorbs at or near those wavelengths.", "Sunlight (AM1.5G) offers 4.3 mA/cm² above the band gap of 2.67 eV, of which a film 500 nm thick on a mirror, with no reflection at its front, absorbs 3.1. With only the radiative loss of a perfect absorber with that gap, a film's efficiency would be 6.7%. That is as uncertain as the absorption near the edge.", "The shift exceeds the gap that it corrects, so the strength of the absorption near the edge is uncertain. Where that absorption is strong, the index is uncertain too, even at long wavelengths. In a magnet one shift for all transitions is crude, and those within an ion's own shell, which colour many such crystals, are missing. Its magnetic order, with its orbitals, has less symmetry than the given structure, and so adds to any difference between polarisations. Domains, or warmth, would average that part out. With uranium, spin–orbit coupling could lower the edge by anything from almost nothing to about 1.2 eV, and no value from this spectrum is corrected for that. If p, d or f levels of uranium form a band edge, spin–orbit coupling mixes them, which can brighten a weak or forbidden transition, though not one that parity forbids, and can shrink the spread between polarisations. r²SCAN+rVV10 misplaces the f levels of Ce and uranium, so the transitions from or to them are unreliable.", "A weaker band lies below the main absorption, and the onset at 1 per μm may be either's.", "The remaining notes are on the crystal's structure and ground state.", "The magnetic order is undecided, since an order that lay near or below parallel spins in rougher runs has no final run on this structure.", "A distortion to a lower symmetry strains the crystal by up to 0.2%, which is averaged out in the structure that is given."]}, "run_times": {"this_property": ["HSE06 single point with band energies, with its SCF unconverged (11 atoms, 3×3×3 k-mesh, bands at 9 k-points, spin-polarised): 61 s on 16 vCPUs (Intel Xeon).", "HSE06 single point with band energies, 2 runs (11 atoms, 3×3×3 k-mesh, bands at 9 k-points, spin-polarised): 30 to 34 min each on 16 vCPUs (Intel Xeon).", "PBEsol+U single point, with its SCF unconverged, 2 runs (11 atoms, 8 k-points, spin-polarised): 3.0 to 5.5 min each on 4 vCPUs (Intel Xeon).", "PBEsol+U single point, 2 runs (11 atoms, 8 k-points, spin-polarised): 15 s to 5.1 min each on 4 vCPUs (Intel Xeon).", "PBEsol+U search for the lowest filling of the orbitals (11 atoms, 8 k-points, spin-polarised, light settings): 1.9 min on 4 vCPUs (Intel Xeon).", "r²SCAN+rVV10 single point with independent-particle optics, 2 runs (11 atoms, 100 k-points, spin-polarised): 6.1 min (1 k-point for the optics, 52 empty bands) and 18 min (100 empty bands, k·p interpolation between the k-points) on 16 vCPUs (Intel Xeon).", "Together these used 25 vCPU-hours."]}}